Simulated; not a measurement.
{"formula": "BiAuIn4Se8", "space_group": "R3m", "property": "band gap", "method": {"name": "HSE06, without phonons or spin–orbit coupling, but for the values that name the coupling", "program": "dft", "known_error": "In our tests on 27 semiconductors to which it gave under 1 eV, HSE06 missed the measured gap by 0.2 eV on average."}, "notes": ["HSE06's band edges were sought on its k-mesh, at points where the ground state's bands lie at or near their edges, and where its own levels pointed to a narrower gap. So a place that symmetry doesn't fix is usually taken from those bands, and is only rough.", "The change that spin–orbit coupling makes to the gap is from HSE06 made self-consistent with it.", "In our tests on 16 gaps under 4 eV, HSE06 with the coupling was 0.2 eV narrower than measured on average, and it can be 1 eV narrower in an ionic crystal.", "Coordinates of k are in the reciprocal axes of the conventional cell.", "The remaining notes are on the crystal's structure and ground state.", "The ground state's two gaps alone don't show whether spin–orbit coupling has inverted the bands."], "caution": "Some of these results are doubtful; see the notes after them.", "values": {"band_gap_eV": 0.31, "gap_type": "indirect", "valence_top_at": "near k = (0.2, 0.2, 1.5)", "conduction_bottom_at": "Γ", "least_direct_gap_eV": 0.57, "least_direct_gap_at": "near k = (0.05, 0.05, 0)", "band_gap_with_spin_orbit_eV": 0.25, "least_direct_gap_with_spin_orbit_eV": 0.5}, "structure": {"cell": {"a": 8.104, "c": 19.888}, "sites": [["Bi", "3a", 0, 0, 0], ["Au", "3a", 0, 0, 0.3638], ["In", "3a", 0, 0, 0.6175], ["In", "9b", 0.1736, 0.8264, 0.8255], ["Se", "3a", 0, 0, 0.2366], ["Se", "3a", 0, 0, 0.7522], ["Se", "9b", 0.1636, 0.8364, 0.0836], ["Se", "9b", 0.1732, 0.8268, 0.5693]], "relaxed_in": "r²SCAN+rVV10", "starting_structure": "a calculated one from the Alexandria database"}, "ground_state": {"method": "r²SCAN+rVV10", "program": "dft", "energy_above_hull_meV_per_atom": 46, "band_gap_eV": 0.16, "band_gap_with_spin_orbit_eV": 0.1, "magnetic_order": "none"}, "notes_on_the_results": {"notes": ["In so narrow a gap the coupling may have inverted the bands, which this calculation doesn't check."]}, "run_times": {"this_property": ["HSE06 single point with band energies, 10 runs (14 atoms): from 45 s (16 k-points, bands at 3 k-points) to 3.2 min (50 k-points, bands at 19 k-points) on 16 vCPUs (AMD EPYC), summing to 14 min.", "HSE06+SOC single point with band energies, 3 runs (14 atoms, 3×3×3 k-mesh): from 8.6 min (bands at 4 k-points) to 26 min (bands at 15 k-points) on 16 vCPUs (AMD EPYC), summing to 55 min.", "Together these used 19 vCPU-hours."]}}